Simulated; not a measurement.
{"formula": "Fe2SbI8", "space_group": "Cm", "property": "magnetic ground state among collinear orders", "method": {"name": "r²SCAN+U+rVV10 (U = 2.5 eV on Fe)", "program": "dft", "known_error": "On oxides and halides with a U in our tests, it told rightly whether a magnet has a net moment or is an antiferromagnet in 158 of 184, missed measured ordered moments by 0.3 μB on average, and gave an order to 10 of 11 that really have none. Its competing phases and elements may have used any of our builds. Put on one zero, their energies agreed within 0.13 meV per atom in nine of ten, but about one magnetic run in fifty ended in another state."}, "notes": ["The moments are spins alone, and a site's is that within a sphere whose radius is about 0.4 of its atom's shortest bond.", "A label such as Fe2 counts that element's sites, in the structure's order.", "The values with spin–orbit coupling rest on a further run, with no atom moved and the spins started along c. All the others leave it out.", "In our tests on five chlorides and bromides, the gap in r²SCAN with a U was up to 1.5 eV too narrow.", "With spin–orbit coupling a gap in r²SCAN+U+rVV10 is usually too narrow, so it needn't be nearer the real one than the gap without.", "With a U, an order of the d orbitals can distort a crystal far more than it really does."], "caution": "Some of these results are doubtful; see the notes after them.", "structure": {"cell": {"a": 14.837, "b": 8.506, "c": 6.97, "beta": 92.56}, "sites": [["Fe", "2a", 0, 0, 0], ["Fe", "2a", 0.3563, 0, 0.2272], ["Sb", "2a", 0.1747, 0, 0.6205], ["I", "2a", 0.0042, 0, 0.3832], ["I", "2a", 0.3606, 0, 0.8584], ["I", "2a", 0.5188, 0, 0.3436], ["I", "2a", 0.837, 0, 0.8704], ["I", "4b", 0.0989, 0.2417, 0.865], ["I", "4b", 0.2694, 0.2411, 0.3538]], "relaxed_in": "r²SCAN+U+rVV10 (U = 2.5 eV on Fe)", "starting_structure": "a calculated one from the Open Quantum Materials Database"}, "values": {"magnetic_order": "antiferromagnetic", "kind_of_order_is_decided_in_this_method": true, "net_moment_μB_per_formula_unit": 0.0, "site_moments_μB": {"Fe2": [3.8, -3.8], "Fe1": [3.53, -3.53], "I2": [0.11, -0.11], "I3": [0.15, -0.15], "I4": [0.04, -0.04], "I6": [0.11, -0.11]}, "with_spin_orbit": {"sizes_of_spin_moments_μB": {"Fe": {"from": 3.53, "to": 3.77}}}, "without_it_on_the_same_k_points": {"sizes_of_spin_moments_μB": {"Fe": {"from": 3.53, "to": 3.8}}}, "list_of_orders": [{"order": "the ground state's order (spins opposed in all of the Fe1–Fe2 pairs at 5.04 Å, none at 5.44 Å and none of the Fe2–Fe2 pairs at 6.97 Å)", "energy_meV_per_magnetic_atom": -10.4}, {"order": "spins opposed in none of the Fe1–Fe2 pairs at 5.04 Å, all at 5.44 Å and all of the Fe2–Fe2 pairs at 6.97 Å", "energy_meV_per_magnetic_atom": -9.5}, {"order": "spins opposed in half of the Fe1–Fe2 pairs at 5.04 Å, all at 5.44 Å and none of the Fe2–Fe2 pairs at 6.97 Å", "energy_meV_per_magnetic_atom": -7.6}, {"order": "parallel spins", "energy_meV_per_magnetic_atom": 0}]}, "ground_state": {"method": "r²SCAN+U+rVV10", "program": "dft", "energy_above_hull_meV_per_atom": 82}, "notes_on_the_results": {"notes": ["By their coarse meshes of k-points, the list's energies can be several meV off.", "The crystal's relaxation began in space group C2/m with 11 atoms in the primitive cell, and didn't keep that symmetry.", "Spins are opposed in all of the Fe1–Fe2 pairs at 5.04 Å and in none at 5.45 Å. The spins form alternating (010) layers, 4.3 Å apart.", "This is the lowest state found from 18 collinear starts. The list's distances and energies, per Fe, are from rougher runs with fewer k-points, on the structure relaxed from parallel spins. With the two compared states relaxed and with the full k-points, this state lies 10.7 meV per Fe below parallel spins. The list leaves out further states, from −7.4 up.", "The electrons with a U may settle in several states, and this is the lowest that a search found in this cell. The orbitals with a U have less symmetry than the starting structure, and the atoms were free to follow. A run that starts from free atoms' orbitals, with high parallel spins, ends instead in another insulating state. That lies 3 meV per atom above the lowest state that a search of the orbitals finds, with both on a starting guess that a learned potential had relaxed and DFT hadn't.", "The ground state's band edges weren't searched for again with spin–orbit coupling, so its gap with that may be too wide."]}}